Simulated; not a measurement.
{"formula": "RbKGeSe3", "space_group": "P-1", "property": "electric field gradients and quadrupole couplings", "method": {"name": "r²SCAN+rVV10", "program": "dft", "known_error": "In our tests on 74 crystals, 83 quadrupole couplings of various elements lay typically 10% from the measured ones, and within 25% four times in five, though small ones can be far off."}, "notes": ["The gradients are for atoms at rest. Vzz is the tensor's principal value of largest size. A coupling is the size of eQVzz/h, for the isotope's tabulated quadrupole moment Q (Stone, IAEA, INDC(NDS)-0833, 2021). A site's number counts its element's sites in the structure's order.", "The remaining notes are on the crystal's structure and ground state.", "The gap in r²SCAN+rVV10 is typically 20 to 30% too narrow, by our tests."], "caution": "Some of these results are doubtful; see the notes after them.", "values": {"sites": {"Rb": {"Vzz_1e21_V_per_m2": 2.89, "asymmetry": 0.57, "isotope": "87Rb", "quadrupole_coupling_size_MHz": 9.32, "highest_NQR_line_MHz": 4.91}, "K": {"Vzz_1e21_V_per_m2": 0.83, "asymmetry": 0.55, "Vzz_axis": "at 53° to its shortest bond (to Se)", "isotope": "39K", "quadrupole_coupling_size_MHz": 1.22, "highest_NQR_line_MHz": 0.638}, "Ge": {"Vzz_1e21_V_per_m2": -7.76, "asymmetry": 0.86, "isotope": "73Ge", "quadrupole_coupling_size_MHz": 36.8, "highest_NQR_line_MHz": 5.74}, "Se1": {"Vzz_1e21_V_per_m2": 40.1, "asymmetry": 0.11}, "Se2": {"Vzz_1e21_V_per_m2": -33.6, "asymmetry": 0.48}, "Se3": {"Vzz_1e21_V_per_m2": 39.3, "asymmetry": 0.11}}}, "structure": {"cell": {"a": 6.984, "b": 7.836, "c": 8.643, "alpha": 87.66, "beta": 70.26, "gamma": 61.37}, "sites": [["Rb", "2i", 0.1123, 0.0521, 0.1834], ["K", "2i", 0.2895, 0.3008, 0.6258], ["Ge", "2i", 0.4254, 0.4402, 0.1895], ["Se", "2i", 0.1943, 0.6784, 0.4189], ["Se", "2i", 0.2425, 0.5247, -0.0202], ["Se", "2i", 0.4494, 0.8822, 0.7694]], "relaxed_in": "r²SCAN+rVV10", "starting_structure": "a calculated one from the Open Quantum Materials Database"}, "ground_state": {"method": "r²SCAN+rVV10", "program": "dft", "energy_above_hull_meV_per_atom": 0, "magnetic_order": "none"}, "notes_on_the_results": {"notes": ["Where the asymmetry is near 1, Vzz's sign and axis say little."]}, "run_times": {"this_property": ["r²SCAN+rVV10 single point with electric field gradients (12 atoms, 120 k-points): 8 s on 16 vCPUs (AMD EPYC)."]}}